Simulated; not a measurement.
{"formula": "PtS2", "space_group": "Fd-3m", "property": "effective masses", "method": {"name": "r²SCAN without spin–orbit coupling or phonons, as the bare bands' conductivity masses, averaged over each edge's carriers at 300 K", "program": "The DFT code and BoltzTraP2 26.3.1", "known_error": "In our tests against HSE06 with spin–orbit coupling, r²SCAN's mean masses were 8% off for the electrons of 12 semiconductors and 13% off for the holes of nine, which were mostly too light."}, "notes": ["The distance to the next band is the least at one k-point, among the states within 0.1 eV of the edge.", "Spin–orbit coupling on its heavy atoms can change the masses markedly.", "Coordinates of k are in the reciprocal axes of the conventional cell.", "The remaining notes are on the crystal's structure and ground state.", "The gap in r²SCAN is typically 20 to 30% too narrow, by our tests."], "caution": "Some of these results are doubtful; see the notes after them.", "values": {"electron_mass_mₑ": 0.44, "electron_density_of_states_mass_mₑ": 1.4, "effective_density_of_conduction_states_at_300_K_per_cm3": 4.2e+19, "conduction_bottom_at": "X", "distance_to_the_next_conduction_band_eV": 0.0, "hole_mass_mₑ": 2.2, "hole_density_of_states_mass_mₑ": 14, "effective_density_of_valence_states_at_300_K_per_cm3": 1.3e+21, "valence_top_at": "near k = (0.54, 0.52, 0)", "distance_to_the_next_valence_band_eV": 0.0}, "structure": {"origin_choice": 2, "cell": {"a": 10}, "sites": [["Pt", "16c", 0, 0, 0], ["S", "32e", 0.2385, 0.2385, 0.2385]], "relaxed_in": "r²SCAN", "starting_structure": "a calculated one from the Alexandria database"}, "ground_state": {"method": "r²SCAN", "program": "dft", "energy_above_hull_meV_per_atom": 0, "magnetic_order": "none"}, "notes_on_the_results": {"notes": ["Two bands meet at the conduction bottom.", "HSE06 puts the valence top near k = (0.5, 0, 0), so the holes' masses may differ from these."]}, "run_times": {"this_property": ["r²SCAN single point with band energies, 2 runs (12 atoms, 4×4×4 k-mesh): 6 s (bands at 1 k-point) and 9 s (bands at 16 k-points) on 4 vCPUs (AMD EPYC).", "r²SCAN single point with band energies, 5 runs (12 atoms, 4×4×4 k-mesh): from 7 s (bands at 92 k-points) to 19 s (bands at 320 k-points) on 16 vCPUs (AMD EPYC), summing to 54 s.", "BoltzTraP2, band interpolation and Boltzmann transport (12 atoms, 10 bands, 525 irreducible k-points): 12 s on 4 vCPUs (Intel Xeon).", "Together these used 16 vCPU-minutes."]}}